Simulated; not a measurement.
{"formula": "PrFe4P12", "space_group": "Im-3", "property": "the elastic constants, and the bulk, shear and Young's moduli, in HSE06", "method": {"name": "small strains in HSE06, starting from the crystal as relaxed in HSE06", "program": "dft", "run_in": "HSE06", "in_general": "The crystal is relaxed in HSE06, with D3 dispersion if its ground state is in HSE06+D3 or has layers, chains or molecules, and strained slightly along each independent direction, in its magnetic order. Each cell's atoms are relaxed on a coarse k-mesh, and r²SCAN's change of stress on a fine one corrects for that, except in magnetic, correlated or nearly gapless insulators. The moduli are Hill's means at 0 K. The DFT code relaxes the crystal and each strained cell's atoms, and gives the stresses. Our own scripts combine them and fit the constants.", "caveats": ["Those differ slightly, which adds to the error of any difference between the runs, and can by itself fail a check.", "Our PAW files hold the 4f electrons of Pr in the core, as those of a trivalent ion, so its 4f moments and levels are left out unless a method treats that shell by name."]}, "caution": "Some of these results are doubtful; see the notes after them.", "values": {"bulk_modulus_in_HSE06_in_GPa": 169, "shear_modulus_in_HSE06_in_GPa": 133, "Young's_modulus_in_HSE06_in_GPa": 315}, "structure": {"cell": {"a": 7.751}, "sites": [["Pr", "2a", 0, 0, 0], ["Fe", "8c", 0.25, 0.25, 0.25], ["P", "24g", 0, 0.1498, 0.3548]], "relaxed_in": "HSE06", "starting_structure": "a measured one from the Crystallography Open Database"}, "notes_on_the_results": {"notes": ["The DFT code strained the relaxed crystal in HSE06. Its largest moment is 0.11 μB. Its stresses are corrected for a coarse k-mesh by runs of r²SCAN. r²SCAN has next to no gap there, so that correction is rough.", "Elastic constants in GPa (atoms relaxed under strains of about 2%): C₁₁ = 355, C₁₂ = 75.5, C₄₄ = 128.", "A polycrystal, by Hill's mean: bulk modulus 169 GPa, shear modulus 133 GPa, Young's modulus 315 GPa, Poisson's ratio 0.19.", "With 64 k-points on the coarse mesh in place of 32, the bulk and shear moduli are 169 and 132 GPa, and single strains' stiffnesses move by up to 2%.", "Held at the hybrid's lattice and not its own, and with its atoms relaxed, r²SCAN gives a bulk modulus of 178 GPa and a shear modulus of 134 GPa."], "on_the_method": {"caveats": ["The DFT code strained the relaxed crystal in HSE06. Its largest moment is 0.11 μB. Its stresses are corrected for a coarse k-mesh by runs of r²SCAN.", "r²SCAN has next to no gap there, so that correction is rough.", "With 64 k-points on the coarse mesh in place of 32, the bulk and shear moduli are 169 and 132 GPa, and single strains' stiffnesses move by up to 2%."]}}, "run_times": {"this_calculation": ["r²SCAN relaxation in a fixed cell for the elastic constants, 6 runs (17 atoms, 9×9×9 k-mesh, spin-polarised): from 42 s (4 steps) to 12 min (5 steps) on 16 vCPUs, summing to 30 min.", "HSE06 relaxation in a fixed cell for the elastic constants, 6 runs (17 atoms, 32 k-points, spin-polarised): from 2.3 min (3 steps) to 11 min (5 steps) on 16 vCPUs, summing to 40 min.", "r²SCAN single point for the elastic constants, 5 runs (17 atoms): from 11 s (32 k-points) to 19 s (4×4×4 k-mesh) on 4 vCPUs (Intel Xeon), summing to 79 s.", "r²SCAN single point for the elastic constants, 3 runs (17 atoms, 9×9×9 k-mesh): 5 to 58 s each on 16 vCPUs, summing to 85 s.", "HSE06 single point for the elastic constants, 2 runs (17 atoms, 4×4×4 k-mesh): 99 s to 2.5 min each on 16 vCPUs.", "Together these used 20 vCPU-hours."]}}